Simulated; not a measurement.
{"formula": "Li4Yb(BO3)2", "space_group": "Pnnm", "property": "optical response and colour of a metal", "method": {"name": "r²SCAN", "program": "dft", "known_error": "In our tests on 21 metals, its reflectance near 633 nm missed the measured one by 4 percentage points in the median, but by 19 to 28 in copper, TiN and AuAl₂, and in an earlier test by 38 in VN."}, "notes": ["The spectrum is that of independent particles, without local fields or spin–orbit coupling. The free electrons' damping isn't calculated, but taken as 0.1 eV. The transitions between bands are smeared by 0.1 eV, and their lifetimes, which would smooth peaks and dips, are left out.", "A reflectance is a flat surface's at normal incidence, and the colour is that of its mirror reflection in daylight. They and ε are means over polarisations. The film is free-standing and has that mean ε, and the sunlight is AM1.5G. The sphere is far smaller than the wavelength, and a value for a range is a mean over photon energy.", "Correlation, which makes the electrons of a narrow f band heavier, is left out, so the real plasma energies are probably lower. r²SCAN misplaces the f levels of Yb, so the transitions from or to them are unreliable.", "The remaining notes are on the crystal's structure and ground state.", "r²SCAN binds trivalent Yb too weakly, by about 0.6 eV for each Yb atom beyond its usual error, and divalent YbCl₂ by 0.4, in our tests against measurement."], "caution": "Some of these results are doubtful; see the notes after them.", "structure": {"cell": {"a": 8.085, "b": 9.208, "c": 3.494}, "sites": [["Li", "4g", 0.1681, 0.4521, 0], ["Li", "4g", 0.4862, 0.802, 0], ["Yb", "2a", 0, 0, 0], ["B", "4g", 0.2272, 0.7106, 0], ["O", "4g", 0.0708, 0.6515, 0], ["O", "4g", 0.2543, 0.8592, 0], ["O", "4g", 0.3634, 0.6189, 0]], "relaxed_in": "r²SCAN", "starting_structure": "a guess, made by putting other elements into another crystal's structure, and relaxing or resizing it with learned potentials"}, "values": {"unscreened_plasma_energy_of_free_electrons_eV": null, "polarisation_of_plasmon_and_onset": "none, as they are those of the mean ε", "lowest_plasmon_eV": null, "interband_onset_eV": 1.16, "reflectance_percent": {"450 nm": 7, "550 nm": 9, "633 nm": 9, "650 nm": 10}, "permittivity_at_633_nm": {"ε1": 3.0, "ε2": 1.1}, "interband_ε2": {"0.5 eV": 0.4, "0.75 eV": 0.37, "1 eV": 0.51, "1.25 eV": 1.1, "1.5 eV": 0.66, "2 eV": 1.1, "3 eV": 0.99, "5 eV": 0.14}, "colour_CIELAB": {"L*": 35, "a*": 0, "b*": 6, "C*": 6}, "sunlight_absorbed_by_an_opaque_piece_percent": 91, "daylight_through_a_10_nm_film_percent": 88, "width_of_hyperbolic_range_eV": 0.0, "absorption_of_a_small_sphere_in_water_um2_per_um3": {"400 to 700 nm": 5.7, "700 to 1350 nm": 2.4}, "mean_interband_ε2_from_800_to_2500_nm": 0.62}, "ground_state": {"method": "r²SCAN", "program": "dft", "energy_above_hull_meV_per_atom": 19, "magnetic_order": "none"}, "notes_on_the_results": {"notes": ["In this method it is a semimetal, whose few free carriers depend on how the Fermi level is smeared. Their plasma energy comes out about 0.6 eV (0.5 along a, 0.5 along b and 0.7 along c), which is too rough to count as a value, and the plasmon gets none either.", "Up to 8 eV, the mean ε₂ of the transitions between bands has local peaks of 1.1 at 1.2 eV, 1.2 at 2.2 eV and 1.0 at 3.0 eV. It first reaches 1 at 1.16 eV.", "Between 0.5 and 5 eV, a small sphere of it in water absorbs with its most prominent peak at 3.08 eV, where its cross-section for each volume is 8.7 μm² per μm³ and ε is 2.1 + 1.1i for the polarisation that absorbs most. The sphere's plasmon needs ε₁ near −3.5 and a small ε₂.", "The remaining notes are on the crystal's structure and ground state.", "r²SCAN puts ytterbium's filled 4f states too high, which often closes a gap. In that functional the crystal's electrons nearly fill whole bands, so the real one may well be a semiconductor.", "Spin–orbit coupling takes the ground state's density of states at the Fermi level from 0.12 to 0.00 per eV per atom."]}, "run_times": {"this_property": ["r²SCAN single point with independent-particle optics (26 atoms, 240 k-points, 120-point k-mesh for the optics, 177 bands, k·p interpolation between the k-points): 49 s on 16 vCPUs (AMD EPYC)."]}}